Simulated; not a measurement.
{"formula": "TaC", "space_group": "Fm-3m", "property": "electron–phonon coupling and superconductivity", "method": {"name": "Harmonic phonons and their coupling to the electrons by linear response in r²SCAN, without spin–orbit coupling, and then the isotropic Eliashberg equations, with an assumed μ* of 0.13, the conventional value (arXiv:cond-mat/9604124), which we take at the phonons' root mean square energy", "program": "dft", "known_error": "In our tests on 39 superconductors it gave 0.3 to 5.5 times the measured transition temperature, and typically 1.3 times, on 20 its λ was typically 1.5 times the value inferred from experiment, and a few metals that hardly superconduct, or don't, got transitions of up to 12 K."}, "notes": ["The mesh of phonons stands for a supercell 16 Å wide. The electrons' smearing of 0.4 eV, with which the phonons were calculated, can hide a weak charge-density wave.", "Spin–orbit coupling is left out, which may matter with Ta.", "Our own script gets the gap at 0 K, which is Δ and not 2Δ, from the isotropic transition by Mitrović's fit, the coherence length from that gap, and the penetration depth from λ and the plasma energy, as means over directions for a crystal without defects."], "caution": "Some of these results are doubtful; see the notes after them.", "values": {"electron_phonon_coupling_lambda": 0.96, "lambda_by_the_element_that_moves": {"Ta": 0.77, "C": 0.19}, "three_lowest_branches_share_of_lambda_percent": 81, "most_strongly_coupled_share_of_the_zone_that_gives_half_of_lambda_percent": 27, "superconducting_temperature_K": 11, "superconducting_temperature_at_other_mu_star_K": {"0.10": 14, "0.16": 9.2}, "superconducting_temperature_anisotropic_K": 12, "superconducting_temperature_by_mcmillans_formula_K": 13, "superconducting_temperature_by_allen_and_dynes_formula_K": 13, "superconducting_gap_meV": 1.9, "gap_spread_percent": 26, "london_penetration_depth_nm": 33, "coherence_length_nm": 58, "sommerfeld_coefficient_with_phonon_enhancement_mJ_per_K2_per_mol_of_formula_units": 2.8, "states_of_both_spins_at_fermi_level_per_eV_per_atom": 0.3, "plasma_energy_eV": 8.4, "root_mean_square_fermi_speed_1e6_m_per_s": 1.01, "coupling_weighted_logarithmic_mean_phonon_energy_meV": 20, "coupling_weighted_root_mean_square_phonon_energy_meV": 36, "lambda_times_mean_square_phonon_energy_meV2": 1200, "phonon_energy_below_which_half_of_lambda_lies_meV": 15, "highest_phonon_energy_meV": 84}, "measured": ["The measured resistivity is 25 μΩ cm, at an unstated temperature, on a bulk sample (quoted by Magnuson et al., arXiv:2112.14099, 2021).", "The measured electron–phonon coupling is about 0.65, from the critical temperature with a pseudopotential of 0.13, by McMillan's formula, on a pressed powder (Shang et al., arXiv:2006.02321, 2020).", "The measured superconducting critical temperature is 10.3 K, by magnetic susceptibility, on a powder (Shang et al., arXiv:2006.02321, 2020).", "The measured Sommerfeld coefficient is 3.1 ± 0.8 mJ/K² per mole of formula units, from the normal state's heat capacity, on a pressed powder (Shang et al., arXiv:2006.02321, 2020).", "A measured resistivity includes scattering by defects, and in a magnet by spins.", "The coupling isn't measured directly. It is fitted to a tunnelling spectrum, or worked out from the critical temperature with an assumed Coulomb repulsion.", "A measured coefficient includes the enhancement of the electrons' mass by phonons and by spin fluctuations.", "Measured: Sommerfeld coefficient 1.6 mJ/(K²·mol of atoms) (B1, low-temperature specific heat).", "Measured: electron–phonon coupling constant 0.62.", "Measured: electron–phonon coupling constant 0.65 (rock salt, powder, by McMillan's formula, specific heat and Tc with McMillan formula).", "Measured: plasma energy 7.9 eV (fit to optical phase data).", "Measured: superconducting temperature 10.2 K (stoichiometric TaC1.00, inductive method).", "Measured: superconducting temperature 10.3 K."], "structure": {"cell": {"a": 4.462}, "sites": [["Ta", "4a", 0, 0, 0], ["C", "4b", 0.5, 0.5, 0.5]], "relaxed_in": "r²SCAN", "starting_structure": "a measured one from the Crystallography Open Database"}, "ground_state": {"method": "r²SCAN", "program": "dft", "energy_above_hull_meV_per_atom": 0, "magnetic_order": "none"}, "notes_on_the_results": {"notes": ["The anisotropic transition temperature is from equations that let the gap vary over the Fermi surface, and follow the density of states away from the Fermi level. At a quarter of that temperature, the middle 90% of the states at the Fermi level have gaps of 1.64 to 2.13 meV, a spread of 26% of their mean.", "With an eighth of the points on the mesh for the Fermi surface, λ comes out 1% lower, and the transition 0.2 K lower. The full mesh's density of states is within 3% of the converged one. The phonons' own mesh wasn't refined. The phonons were calculated directly at none of the wavevectors that would double the primitive cell, so an instability there could be missed."]}, "run_times": {"this_property": ["r²SCAN single point (2 atoms, 7×7×7 k-mesh): 1 s on 4 vCPUs (Intel Xeon).", "r²SCAN relaxation, 2 runs (2 atoms, 2 steps): 2 s (16×16×16 k-mesh) and 4 s (21×21×21 k-mesh) on 4 vCPUs (Intel Xeon).", "r²SCAN DFPT electron–phonon coupling with its ground state, Boltzmann resistivity and Eliashberg equations (2 atoms, 15×15×15 k-mesh, 5×5×5 q-mesh, 38×38×38 fine k- and q-mesh): 7.8 min on 16 vCPUs (AMD EPYC).", "Together these used 2.1 vCPU-hours."]}}